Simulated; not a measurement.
{"formula": "CsSCN", "space_group": "Pnma", "property": "sound speeds, the Debye temperature, and rough estimates of the thermal conductivity", "method": {"name": "Christoffel's equation for sound, starting from the crystal as relaxed in BEEF-vdW", "program": "VASP 6.6.1", "run_in": "BEEF-vdW", "by_quantity": ["Debye temperature, longitudinal speed of sound, transverse speed of sound: BEEF-vdW, from the elastic constants"], "in_general": "The elastic constants, from strained cells in the ground state's own method, give the speeds and the Debye temperature. Cahill's model gives the conductivity of a glass, and Slack's formula a rough one for the crystal, with no scattering calculated and the anharmonicity guessed from Poisson's ratio. In our test on 51 measured crystals, with r²SCAN's elastic constants, Slack's was typically off by a factor of 2.6, either way. The ground state's own program gives the stresses. Our own scripts fit the elastic constants to them, and apply the published formulas."}, "caution": "Some of these results are doubtful; see the notes after them.", "values": {"longitudinal_sound_speed_of_a_polycrystal_in_km/s": 2.41, "shear_sound_speed_of_a_polycrystal_in_km/s": 1.19, "Debye_mean_of_the_sound_speeds_in_km/s": 1.3, "highest_sound_speed_in_any_direction_in_km/s": 2.85, "lowest_sound_speed_in_any_direction_in_km/s": 0.81, "acoustic_impedance_of_a_polycrystal_in_MRayl": 6.5, "Debye_temperature_from_the_elastic_constants_in_K": 125, "least_lattice_thermal_conductivity_at_300_K_by_Cahill's_model_in_W/(m_K)": 0.27, "lattice_thermal_conductivity_at_300_K_by_Slack's_formula_in_W/(m_K)": 0.1}, "structure": {"cell": {"a": 8.311, "b": 6.574, "c": 8.621}, "sites": [["Cs", "4c", 0.1797, 0.25, 0.1041], ["C", "4c", 0.1807, 0.25, 0.5542], ["N", "4c", 0.2903, 0.25, 0.4661], ["S", "4c", 0.0317, 0.25, 0.6786]], "relaxed_in": "BEEF-vdW", "starting_structure": "a calculated one from the Materials Project"}, "notes_on_the_results": {"notes": ["Sound, from the elastic constants by VASP's BEEF-vdW: in a polycrystal 2.41 km/s lengthwise and 1.19 in shear, from a bulk modulus of 10.5 GPa, a shear modulus of 3.8 GPa and a density of 2.69 g/cm³. Its acoustic impedance is 6.5 MRayl.", "The three waves' speeds in km/s are 2.52, 1.58 and 1.00 along a; 2.43, 1.00 and 0.81 along b; 2.73, 1.58 and 0.81 along c. Over all directions they range from 0.81 to 2.85.", "Debye temperature: 125 K, from a mean speed of 1.30 km/s, which is over the single crystal's directions and weights the slowest waves most.", "Cahill's model gives 0.27 W/(m K) at 300 K for the conductivity that its lattice would have as a glass, which is roughly the least that it could have.", "Slack's formula gives 0.11 W/(m K) at 300 K, for 16 atoms in the primitive cell and a Grüneisen parameter of 2.04, which is only guessed from Poisson's ratio, 0.34. No scattering of phonons was calculated. That is under the value for a glass, so one of the two estimates has failed here."]}, "run_times": {"this_calculation": ["The learned potential PET-OMat, finite-difference Hessian to precondition DFT's relaxation, 7 runs (16 atoms): 9 to 16 s each on 4 vCPUs, summing to 90 s.", "VASP, BEEF-vdW relaxation in a fixed cell for the elastic constants, 7 runs (16 atoms, 54 k-points): from 2.2 min (2 steps) to 11 min (6 steps) on 32 vCPUs, summing to 48 min.", "Together these used 26 vCPU-hours."]}}